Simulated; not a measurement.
{"formula": "La4Mg3Ni", "space_group": "P4/mmm", "property": "electric field gradients and quadrupole couplings", "method": {"name": "r²SCAN", "program": "our DFT code", "known_error": "In our tests on 74 crystals, none a known magnet or with a U, 83 quadrupole couplings lay typically 10% from the measured ones, but small ones can be far off, and in four salts with nearly degenerate d orbitals Fe's Mössbauer splittings were mostly 1.6 to 3 times too large."}, "notes": ["The gradients are for atoms at rest. Vzz is the tensor's principal value of largest size. A coupling is the size of eQVzz/h, for the isotope's tabulated quadrupole moment Q (Stone, IAEA, INDC(NDS)-0833, 2021). A site's number counts its element's sites in the structure's order.", "The gradient at Ni is less sure than the known error says. In our repeats of gradients over 0.3 × 10²¹ V/m² that passed our other checks, our DFT code's and VASP's sizes differed by over a quarter at 17 of 48 sites of Ni and 12 of 44 of Ir, against 4% of all others.", "The gradients are those of the magnetic state, whose order, uneven filling of the orbitals or slight distortion can give a site a gradient or an asymmetry that the structure's symmetry forbids. Where it makes a site's atoms differ, the largest is given. An NQR line leaves out the hyperfine field of that order, which would split it."], "caution": "Some of these results are doubtful; see the notes after them.", "values": {"sites": {"La1": {"Vzz_1e21_V_per_m2": -5.13, "asymmetry": 0.0, "Vzz_axis": "along c", "isotope": "139La", "quadrupole_coupling_size_MHz": 25.5, "highest_NQR_line_MHz": 5.47}, "La2": {"Vzz_1e21_V_per_m2": 4.56, "asymmetry": 0.0, "Vzz_axis": "along c (towards a neighbouring La)", "isotope": "139La", "quadrupole_coupling_size_MHz": 22.7, "highest_NQR_line_MHz": 4.87}, "Mg1": {"Vzz_1e21_V_per_m2": 0.26, "asymmetry": 0.0, "isotope": "25Mg", "quadrupole_coupling_size_MHz": 1.27, "highest_NQR_line_MHz": 0.381}, "Mg2": {"Vzz_1e21_V_per_m2": 0.26, "asymmetry": 0.0, "isotope": "25Mg", "quadrupole_coupling_size_MHz": 1.23, "highest_NQR_line_MHz": 0.368}, "Ni": {"Vzz_1e21_V_per_m2": -1.51, "asymmetry": 0.0, "isotope": "61Ni", "quadrupole_coupling_size_MHz": 5.9, "highest_NQR_line_MHz": 2.95}}}, "structure": {"cell": {"a": 3.767, "c": 16.3}, "sites": [["La", "2g", 0, 0, 0.1311], ["La", "2g", 0, 0, 0.4021], ["Mg", "1c", 0.5, 0.5, 0], ["Mg", "2h", 0.5, 0.5, 0.263], ["Ni", "1d", 0.5, 0.5, 0.5]], "relaxed_in": "r²SCAN", "starting_structure": "a calculated one from the Alexandria database"}, "ground_state": {"method": "r²SCAN", "program": "our DFT code", "energy_above_hull_meV_per_atom": 54, "magnetic_order": "antiferromagnetic", "kind_of_order_is_decided_in_this_method": false}, "notes_on_the_results": {"notes": ["At Mg1, Mg2 and Ni, a coarser mesh of k-points may change the gradient by up to a quarter, or by 0.04 × 10²¹ V/m² where it is small.", "The remaining notes are on the crystal's structure and ground state.", "The magnetic order is undecided, since the lowest states are too close to rank with confidence. DFT often gives a metal weak moments that the real one lacks, so this one's may not be real."]}, "run_times": {"this_property": ["Our DFT code, r²SCAN single point with electric field gradients, 2 runs (16 atoms, spin-polarised): 35 s (196 k-points) and 39 s (392 k-points) on 16 vCPUs (AMD EPYC)."]}}